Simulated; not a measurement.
{"formula": "Fr3FeH6", "space_group": "Fm-3m", "property": "band gap", "method": {"name": "HSE06, without phonons or spin–orbit coupling, but for the values that name the coupling", "program": "dft", "known_error": "In our tests on 44 magnetic insulators of 3d metals, HSE06 missed the measured gap, mostly an edge of absorption, by 0.7 eV on average, and was usually too wide."}, "notes": ["The least direct gap is taken within one spin.", "HSE06 can open a false gap in a magnetic chalcogenide, pnictide or intermetallic compound of V, Cr, Fe, Co or Ni that is really a metal, or make a real gap far too wide: in one of our tests three times the measured one.", "Excitations within a partly filled d shell can absorb light far below this gap.", "That is with the moments along c, and is only an estimate, since a magnet's band edges may be other states in the two methods.", "The remaining notes are on the crystal's structure and ground state.", "Nearly all the compounds of Fr from which the hull is built are copies of like elements' compounds, so a missing competing phase is likelier than usual.", "r²SCAN can choose the wrong magnetic order, or give one to a crystal that really has none."], "caution": "The crystal's structure or ground state is in some doubt; see the notes after the results.", "values": {"band_gap_eV": 2.8, "gap_type": "indirect", "valence_top_at": "L", "conduction_bottom_at": "X", "least_direct_gap_eV": 2.86, "least_direct_gap_at": "X", "band_gap_with_spin_orbit_eV": 2.81}, "structure": {"cell": {"a": 9.202}, "sites": [["Fr", "4a", 0, 0, 0], ["Fr", "8c", 0.25, 0.25, 0.25], ["Fe", "4b", 0.5, 0.5, 0.5], ["H", "24e", 0.324, 0, 0]], "relaxed_in": "r²SCAN", "starting_structure": "a guess, made by putting other elements into another crystal's structure, with its cell estimated from like compounds, by learned potentials and a fit to DFT's volumes"}, "ground_state": {"method": "r²SCAN", "program": "dft", "energy_above_hull_meV_per_atom": 0, "band_gap_eV": 0.64, "band_gap_with_spin_orbit_eV": 0.65, "magnetic_order": "ferromagnetic", "kind_of_order_is_decided_in_this_method": false}, "notes_on_the_results": {"notes": ["Both edges belong to the minority spin.", "HSE06 was started in more than one way, since it can stay in whichever state of an open shell it begins with.", "The run that is given began from a filling of the orbitals that a search in PBEsol+U had found, with a U on the d or f orbitals in its semilocal first stage alone.", "It ends 4.4 meV per atom below the state that HSE06 reaches from r²SCAN's moments alone, on the same structure.", "Its orbitals have less symmetry than the structure, which wasn't relaxed in that state.", "A distortion would probably widen the gap, and an edge may lie at only some of the k-points that the structure makes equivalent.", "The gap with spin–orbit coupling is HSE06's, plus the 0.01 eV that the coupling adds to the gap in r²SCAN on this structure.", "The remaining notes are on the crystal's structure and ground state.", "The magnetic order is undecided, since no other order was obtained on this structure.", "A distortion to a lower symmetry strains the crystal by up to 0.3%, which is averaged out in the structure that is given."]}, "run_times": {"this_property": ["HSE06 single point with band energies (10 atoms, 75 k-points, bands at 4 k-points, spin-polarised): 52 s on 16 vCPUs (Intel Xeon).", "PBEsol+U single point (10 atoms, 16 k-points, spin-polarised): 26 s on 4 vCPUs (Intel Xeon).", "PBEsol+U single point (10 atoms, 16 k-points, spin-polarised): 49 s on 16 vCPUs (Intel Xeon).", "PBEsol+U search for the lowest filling of the orbitals (10 atoms, 16 k-points, spin-polarised, light settings): 2.1 min on 4 vCPUs (Intel Xeon).", "HSE06 single point with band energies, 2 runs (10 atoms, 75 k-points, spin-polarised): 6.1 min (bands at 2 k-points) and 10 min (bands at 4 k-points) on 16 vCPUs (Intel Xeon).", "Together these used 4.9 vCPU-hours."]}}